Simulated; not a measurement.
{"formula": "Fe2Co3Ni2", "space_group": "C2/m", "property": "surface energy and work function", "of": {"face": "(1 1 2)", "termination": "Fe2Co3Ni2, with Fe2Co3Ni2 at 2.03 Å beneath it as cut"}, "method": {"name": "r²SCAN on a slab", "program": "dft", "known_error": "In our r²SCAN tests on four faces of Fe and Ni, work functions were 0.25 to 1.0 eV too low, and Fe's mean surface energy matched measurement; other magnets' are untested."}, "notes": ["The slab was started in the crystal's magnetic order, and no other was tried at the face.", "The surface stress is rough: in our test on one face of a metal, it went from 0.8 to 1.9 N/m with the mesh and the thickness.", "The moments are sizes, for each element's outermost atoms, however deep those lie. Each is within a sphere whose radius is about 0.4 of its atom's shortest bond, so a change in that bond at the face changes the value by that alone.", "The slab is bare and stoichiometric. A learned potential (PET-OMat) chose its cut and starting positions, from which r²SCAN relaxed it. A reconstruction may have been missed, and no other thickness was tried.", "The remaining notes are on the crystal's structure and ground state.", "r²SCAN puts the magnetic metals Cr, Fe and Co too low in energy beside many of their compounds, so one that has been made can seem unstable, most of all where that element is among its competing phases.", "r²SCAN can give a metal moments that are too large, or that the real one lacks, and can choose the wrong order."], "values": {"surface_energy_J_per_m2": 2.29, "work_function_eV": 4.92, "tensile_surface_stress_averaged_over_directions_N_per_m": 2.1, "outer_atoms_move_out_from_slab_middle_A": {"Co": -0.07, "Fe": 0.03, "Ni": -0.06}, "moment_within_spheres_of_topmost_atoms_μB": {"Co": 1.95, "Fe": 3.13, "Ni": 0.81}, "their_moment_within_spheres_in_the_crystal_μB": {"Co": 1.9, "Fe": 2.99, "Ni": 0.77}}, "structure": {"cell": {"a": 7.797, "b": 3.615, "c": 5.546, "beta": 99.13}, "sites": [["Fe", "4i", 0.2922, 0, 0.8506], ["Co", "2a", 0, 0, 0], ["Co", "4i", 0.1354, 0, 0.426], ["Ni", "4i", 0.4228, 0, 0.2946]], "relaxed_in": "r²SCAN", "starting_structure": "a calculated one from the Alexandria database", "slab": {"atoms": 42, "thickness_A": 12.2, "surface_cell": {"a": 4.3, "b": 9.07, "gamma": 103.1}}}, "ground_state": {"method": "r²SCAN", "program": "dft", "energy_above_hull_meV_per_atom": 101, "magnetic_order": "ferromagnetic"}, "notes_on_the_results": {"notes": ["The cut breaks 15.8 Co–Ni (2.47 to 2.57 Å), 15.8 Fe–Co (2.48 to 2.49 Å), 10.5 Fe–Ni (2.51 Å), 7.9 Co–Co (2.43 to 2.58 Å), 2.6 Fe–Fe (2.61 Å) and 2.6 Ni–Ni (2.40 Å) bonds per nm², for the two new faces together."]}, "run_times": {"this_property": ["The learned potential PET-OMat, first guess at the structure, which DFT may not use (7 atoms): 11 s on 4 vCPUs (AMD EPYC).", "The learned potential PET-OMat, screening and relaxations of candidate slabs, 4 runs (at most 96 atoms): from 34 s (1 face) to 2.2 min (17 faces) on 16 vCPUs, summing to 4.0 min.", "r²SCAN relaxation in a fixed cell, 4 runs (spin-polarised, cell with vacuum): from 3.0 min (14 atoms, 100 k-points, 5 steps) to 47 min (42 atoms, 36 k-points, 5 steps) on 16 vCPUs, summing to 64 min.", "r²SCAN single point, 8 runs (spin-polarised): from 59 s (14 atoms, 225 k-points, cell with vacuum) to 12 min (42 atoms, 78 k-points, cell with vacuum) on 16 vCPUs, summing to 31 min.", "Together these used 26 vCPU-hours.", "These runs were for 4 cuts of its faces together."]}}